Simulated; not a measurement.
{"formula": "Tl3Ce2MnS6", "space_group": "C2/m", "property": "orbital make-up of the electronic states", "method": {"name": "r²SCAN+rVV10, with Löwdin's projections of the states", "program": "our DFT code", "known_error": "In our tests on 61 crystals, our DFT code and VASP agreed within 0.05 eV on a centre and 1 point on a share nine times in ten, but another choice of orbitals often changes a share by 10 to 60% of itself, and typically moves a centre by 0.1 eV, or by 0.3 for an early metal's d and 0.7 for a metal's p."}, "notes": ["Our DFT code projects the states on free atoms' orbitals, made orthogonal by Löwdin's method, and our own script averages over energy, so counts and shares are approximate.", "A shell's centre is the mean energy of the middle 80% of its filled states, over all its element's atoms, and its marks are the means around their 10% and 90% points. Its count includes its share of the bonds, so a formally empty shell has one too.", "Energies are from the Fermi level, and states are counted down to −12 eV, or −17 for Tl 6s, Tl 6p, Ce 5d and S 3p. A shell may have gaps between its marks, so its centre is a mean and needn't be a level. Weight in a distant band can pull a mark far out, and the centre too.", "Densities of states are of both spins, and are converged to about 5%, except beside narrow peaks and in dips. Those at the Fermi level are averaged over about 0.1 eV, so beside a steep edge they take in its tail.", "Most metals' empty p shells aren't projected on, so their neighbours' counts and shares take in part of that weight.", "The d shell of Ce is wide enough to take in part of the neighbours' states, so its weight in the filled states and at the Fermi level can be too high.", "These states are calculated without spin–orbit coupling, which would split Ce 4f and Tl 6p.", "The remaining notes are on the crystal's structure and ground state.", "r²SCAN leaves the 4f electron of trivalent Ce at the Fermi level, which can make an insulator a metal. A partly filled 4f shell has several states in r²SCAN, and a calculation can end in one that is up to 0.1 eV per atom above the lowest.", "Without a U, r²SCAN+rVV10 can turn an insulating sulfide or selenide with moments into a metal, as r²SCAN did GaV₄S₈ in our tests, though most such metals had no gap in HSE06 either.", "r²SCAN+rVV10 can give a metal moments that are too large, or that the real one lacks, and can choose the wrong order."], "caution": "The crystal's structure or ground state is in some doubt; see the notes after the results.", "values": {"filled_shells": {"Tl 6s": {"electrons_per_atom": 1.9, "centre_eV": -4.73, "lower_mark_eV": -6.4, "upper_mark_eV": -1.4}, "Tl 6p": {"electrons_per_atom": 0.9, "centre_eV": null, "lower_mark_eV": null, "upper_mark_eV": -1.9}, "Ce 5d": {"electrons_per_atom": 2.0, "centre_eV": null, "lower_mark_eV": null, "upper_mark_eV": -1.7}, "Ce 4f": {"electrons_per_atom": 1.1, "centre_eV": -0.83, "lower_mark_eV": -2.5, "upper_mark_eV": 0.0}, "Mn 3d": {"electrons_per_atom": 5.3, "centre_eV": -3.07, "lower_mark_eV": -4.0, "upper_mark_eV": -1.1}, "S 3p": {"electrons_per_atom": 4.6, "centre_eV": -2.67, "lower_mark_eV": -4.5, "upper_mark_eV": -1.3}}, "states_at_the_fermi_level_per_eV_per_atom": 0.93, "mean_states_per_eV_per_atom_in_ranges_from_the_fermi_level": {"−1.5 to 0 eV": 0.37, "−0.3 to 0 eV": 0.28, "0 to 0.3 eV": 0.28, "0 to 1.5 eV": 1.37}, "shares_at_the_fermi_level_percent": {"Ce 4f": 99}, "states_at_the_fermi_level_per_eV_per_atom_of_its_element": {"Tl 6s": 0.004, "Tl 6p": 0.007, "Ce 5d": 0.007, "Ce 4f": 5.51, "Mn 3d": 0.006, "S 3p": 0.007}}, "structure": {"cell": {"a": 6.922, "b": 11.965, "c": 7.784, "beta": 107.28}, "sites": [["Tl", "2a", 0, 0, 0], ["Tl", "4g", 0, 0.3318, 0], ["Ce", "4h", 0, 0.1666, 0.5], ["Mn", "2d", 0, 0.5, 0.5], ["S", "4i", 0.2455, 0, 0.7017], ["S", "8j", 0.2259, 0.3402, 0.6976]], "relaxed_in": "r²SCAN+rVV10", "starting_structure": "a calculated one from the Alexandria database"}, "ground_state": {"method": "r²SCAN+rVV10", "program": "our DFT code", "energy_above_hull_meV_per_atom": 38, "magnetic_order": "antiferromagnetic", "kind_of_order_is_decided_in_this_method": false}, "notes_on_the_results": {"notes": ["Part of Tl 6p lies far down, among the s bands, which pull its lower mark down to −12.4 eV, and can pull its centre too, which comes out at −4.87 eV, so neither is given as a value.", "Part of Ce 5d lies far down, among the s bands, which pull its lower mark down to −12.5 eV, and can pull its centre too, which comes out at −4.24 eV, so neither is given as a value.", "Within 1.5 eV of the Fermi level the density of states, per eV and atom and averaged over about 0.1 eV, is highest (3.81) at +1.20 eV. It stays above half of that from +1.02 to +1.43 eV. Unaveraged, it is under 0.002, as in a gap or a very light band, from about +0.03 to +0.63 eV.", "The remaining notes are on the crystal's structure and ground state.", "The magnetic order is undecided, since the lowest states are too close to rank with confidence.", "The ground state's Fermi level lies less than 0.1 eV above a gap of about 0.5 eV, with 2 electrons between them for every 24 atoms, and less than 0.1 eV below a gap of about 0.6 eV, with 2 holes between them for every 24 atoms."]}, "run_times": {"this_property": ["Our DFT code, r²SCAN+rVV10 single point with density of states (24 atoms, 75 k-points, 540-point k-mesh for the density of states, spin-polarised): 13 min on 16 vCPUs (Intel Xeon)."]}}